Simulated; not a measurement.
{"series": "Responses to fields and strains: Fluorite oxides with 2 Ba on cation sites and 2 anion vacancies, in a cell of 32 formula units, stress-free", "what_changes": "the host", "about": "These values are gathered from the members' own records, and the series may have further members that aren't given here. A pair of members is compared in the methods that have both. The methods disagree on it if two put it in opposite orders, each by more than any stated margin, and it's otherwise too close to tell if one is within that margin. Signs are counted likewise. A percentage is null where the mean size is within the margin. Agreement between methods doesn't show that they're right.", "quantities": [{"quantity": "the polar phase's mean static permittivity", "methods_and_checks": ["DFT, for one domain at 0 K, from structures that the learned potential PET-MAD proposed. Each functional has its own relaxations. Against measurements, the static permittivity of stress-free cells in r²SCAN+rVV10 had errors of −31 to +145% (8 values) in HfO2 and its alloys and −11 to +27% (6 values) in ZrO2 and its alloys."], "members": [{"member": "Hf0.5Zr0.5O2", "r²SCAN+rVV10": 23.5, "r²SCAN": 24.4, "PBEsol": 25.0, "LDA": 23.3, "HSE06": 24.0}, {"member": "HfO2", "r²SCAN+rVV10": 21.6, "r²SCAN": 22.5, "PBEsol": 23.0, "LDA": 21.7, "HSE06": 22.0}, {"member": "ZrO2", "r²SCAN+rVV10": 25.9, "r²SCAN": 27.2, "PBEsol": 27.4, "LDA": 25.4, "HSE06": 27.2}, {"member": "Hf0.75Zr0.25O2", "r²SCAN+rVV10": 22.3, "r²SCAN": 23.2, "PBEsol": 23.8, "LDA": 22.3, "HSE06": 22.8}, {"member": "Hf0.25Zr0.75O2", "r²SCAN+rVV10": 24.7, "r²SCAN": 25.8, "PBEsol": 26.2, "LDA": 24.4, "HSE06": 25.4}], "agreement": {"margin": 0.3, "all methods": {"on_each_member's_sign": {"agree": 5, "disagree": 0}, "on_each_pair's_order": {"agree": 10, "disagree": 0}}, "r²SCAN against r²SCAN+rVV10": {"on_each_member's_sign": {"agree": 5, "disagree": 0}, "on_each_pair's_order": {"agree": 10, "disagree": 0}, "mean_difference": 1.02, "mean_absolute_difference_as_percent_of_the_mean_size": 4.3, "mean_absolute_difference_in_changes_between_members_as_percent_of_their_mean_size": 9.1}, "PBEsol against r²SCAN+rVV10": {"on_each_member's_sign": {"agree": 5, "disagree": 0}, "on_each_pair's_order": {"agree": 10, "disagree": 0}, "mean_absolute_difference_as_percent_of_the_mean_size": 6.3, "mean_absolute_difference_in_changes_between_members_as_percent_of_their_mean_size": 1.8}, "LDA against r²SCAN+rVV10": {"on_each_member's_sign": {"agree": 5, "disagree": 0}, "on_each_pair's_order": {"agree": 10, "disagree": 0}, "mean_difference": -0.18, "mean_absolute_difference_as_percent_of_the_mean_size": 0.9, "mean_absolute_difference_in_changes_between_members_as_percent_of_their_mean_size": 13.6}, "HSE06 against r²SCAN+rVV10": {"on_each_member's_sign": {"agree": 5, "disagree": 0}, "on_each_pair's_order": {"agree": 10, "disagree": 0}, "mean_difference": 0.68, "mean_absolute_difference_as_percent_of_the_mean_size": 2.9, "mean_absolute_difference_in_changes_between_members_as_percent_of_their_mean_size": 18.2}}}, {"quantity": "the polar phase's e33, in C/m²", "methods_and_checks": ["DFT, for one domain at 0 K, from structures that the learned potential PET-MAD proposed. Each functional has its own relaxations. Signs are for an axis along the polarisation, as counted from the fluorite structure. This quantity wasn't checked against measurements in HfO2 or ZrO2."], "members": [{"member": "Hf0.5Zr0.5O2", "r²SCAN": -1.4, "PBEsol": -1.52, "LDA": -1.76, "HSE06": -1.4}, {"member": "HfO2", "r²SCAN": -1.36, "PBEsol": -1.43, "LDA": -1.6, "HSE06": -1.4}, {"member": "ZrO2", "PBEsol": -1.68, "LDA": -1.94, "HSE06": -1.6}, {"member": "Hf0.75Zr0.25O2", "r²SCAN": -1.38, "LDA": -1.69, "HSE06": -1.39}, {"member": "Hf0.25Zr0.75O2", "r²SCAN": -1.47, "PBEsol": -1.59, "LDA": -1.86, "HSE06": -1.46}]}, {"quantity": "the polar phase's d33 with its plane clamped, in pm/V", "methods_and_checks": ["DFT, for one domain at 0 K, from structures that the learned potential PET-MAD proposed. Each functional has its own relaxations. Signs are for an axis along the polarisation, as counted from the fluorite structure. This quantity wasn't checked against measurements in HfO2 or ZrO2."], "members": [{"member": "Hf0.5Zr0.5O2", "r²SCAN": -4.3, "PBEsol": -4.84, "LDA": -5.43, "HSE06": -4.27}, {"member": "HfO2", "r²SCAN": -3.96, "PBEsol": -4.35, "LDA": -4.69, "HSE06": -4.07}, {"member": "ZrO2", "r²SCAN": -5.0, "PBEsol": -5.54, "LDA": -6.16, "HSE06": -5.08}, {"member": "Hf0.75Zr0.25O2", "r²SCAN": -4.11, "PBEsol": -4.59, "LDA": -5.09, "HSE06": -4.09}, {"member": "Hf0.25Zr0.75O2", "r²SCAN": -4.67, "PBEsol": -5.21, "LDA": -5.85, "HSE06": -4.55}]}, {"quantity": "the tetragonal phase's mean static permittivity", "methods_and_checks": ["DFT, for one domain at 0 K, from structures that the learned potential PET-MAD proposed. Each functional has its own relaxations. Against measurements, the static permittivity of stress-free cells in r²SCAN+rVV10 had errors of −31 to +145% (8 values) in HfO2 and its alloys and −11 to +27% (6 values) in ZrO2 and its alloys."], "members": [{"member": "Hf0.5Zr0.5O2", "note": "In every method the tetragonal cell has distorted with the cell's own period, and only 31 to 40% of the Hf and Zr that could have eight bonds keep them. That can halve its permittivity. The tetragonal phase's ions don't respond linearly to fields of ±1 MV/cm in r²SCAN+rVV10, so its linear values may hold only for much smaller ones.", "r²SCAN+rVV10": 39.4, "r²SCAN": 30.4, "PBEsol": 31.7, "LDA": 30.7, "HSE06": 28.3}, {"member": "HfO2", "note": "In every method the tetragonal cell has distorted with the cell's own period, and only 31 to 36% of the Hf and Zr that could have eight bonds keep them. That can halve its permittivity.", "r²SCAN+rVV10": 26.6, "r²SCAN": 27.3, "PBEsol": 28.0, "LDA": 27.3, "HSE06": 26.5}, {"member": "ZrO2", "note": "In every method the tetragonal cell has distorted with the cell's own period, and only 44 to 62% of the Hf and Zr that could have eight bonds keep them. That can halve its permittivity.", "r²SCAN+rVV10": 38.5, "r²SCAN": 38.6, "PBEsol": 41.5, "LDA": 38.5, "HSE06": 36.8}, {"member": "Hf0.75Zr0.25O2", "note": "In every method the tetragonal cell has distorted with the cell's own period, and only 31 to 40% of the Hf and Zr that could have eight bonds keep them. That can halve its permittivity. The tetragonal phase's ions don't respond linearly to fields of ±1 MV/cm in r²SCAN+rVV10, so its linear values may hold only for much smaller ones.", "r²SCAN+rVV10": 28.6, "r²SCAN": 29.2, "PBEsol": 29.8, "LDA": 32.2, "HSE06": 27.5}, {"member": "Hf0.25Zr0.75O2", "note": "In every method the tetragonal cell has distorted with the cell's own period, and only 53 to 62% of the Hf and Zr that could have eight bonds keep them. That can halve its permittivity. The tetragonal phase's ions don't respond linearly to fields of ±1 MV/cm in r²SCAN+rVV10, so its linear values may hold only for much smaller ones.", "r²SCAN+rVV10": 35.8, "r²SCAN": 39.4, "PBEsol": 38.4, "LDA": 32.8, "HSE06": 37.9}], "agreement": {"margin": 0.4, "all methods": {"on_each_member's_sign": {"agree": 5, "disagree": 0}, "on_each_pair's_order": {"agree": 6, "disagree": 4}}, "r²SCAN against r²SCAN+rVV10": {"on_each_member's_sign": {"agree": 5, "disagree": 0}, "on_each_pair's_order": {"agree": 7, "disagree": 3}, "mean_difference": -0.8, "mean_absolute_difference_as_percent_of_the_mean_size": 8.3, "mean_absolute_difference_in_changes_between_members_as_percent_of_their_mean_size": 72.7}, "PBEsol against r²SCAN+rVV10": {"on_each_member's_sign": {"agree": 5, "disagree": 0}, "on_each_pair's_order": {"agree": 8, "disagree": 2}, "mean_difference": 0.1, "mean_absolute_difference_as_percent_of_the_mean_size": 9.4, "mean_absolute_difference_in_changes_between_members_as_percent_of_their_mean_size": 64.2}, "LDA against r²SCAN+rVV10": {"on_each_member's_sign": {"agree": 5, "disagree": 0}, "on_each_pair's_order": {"agree": 7, "disagree": 3}, "mean_absolute_difference_as_percent_of_the_mean_size": 9.5, "mean_absolute_difference_in_changes_between_members_as_percent_of_their_mean_size": 79.7}, "HSE06 against r²SCAN+rVV10": {"on_each_member's_sign": {"agree": 5, "disagree": 0}, "on_each_pair's_order": {"agree": 7, "disagree": 3}, "mean_difference": -2.38, "mean_absolute_difference_as_percent_of_the_mean_size": 9.5, "mean_absolute_difference_in_changes_between_members_as_percent_of_their_mean_size": 78.9}}}, {"quantity": "the monoclinic phase's mean static permittivity", "methods_and_checks": ["DFT, for one domain at 0 K, from structures that the learned potential PET-MAD proposed. Each functional has its own relaxations. Against measurements, the static permittivity of stress-free cells in r²SCAN+rVV10 had errors of −31 to +145% (8 values) in HfO2 and its alloys and −11 to +27% (6 values) in ZrO2 and its alloys."], "members": [{"member": "Hf0.5Zr0.5O2", "r²SCAN+rVV10": 19.0, "r²SCAN": 19.5, "PBEsol": 20.0, "LDA": 18.8, "HSE06": 18.9}, {"member": "HfO2", "r²SCAN+rVV10": 18.5, "r²SCAN": 19.1, "PBEsol": 19.3, "LDA": 18.3, "HSE06": 18.6}, {"member": "ZrO2", "r²SCAN+rVV10": 20.4, "r²SCAN": 20.9, "PBEsol": 21.3, "LDA": 19.9, "HSE06": 20.3}, {"member": "Hf0.75Zr0.25O2", "r²SCAN+rVV10": 18.3, "r²SCAN": 18.9, "PBEsol": 19.4, "LDA": 18.3, "HSE06": 18.3}, {"member": "Hf0.25Zr0.75O2", "r²SCAN+rVV10": 19.7, "r²SCAN": 20.2, "PBEsol": 20.7, "LDA": 19.4, "HSE06": 19.6}], "agreement": {"margin": 0.2, "all methods": {"on_each_member's_sign": {"agree": 5, "disagree": 0}, "on_each_pair's_order": {"agree": 9, "disagree": 0, "too_close_to_tell": 1}}, "r²SCAN against r²SCAN+rVV10": {"on_each_member's_sign": {"agree": 5, "disagree": 0}, "on_each_pair's_order": {"agree": 9, "disagree": 0, "too_close_to_tell": 1}, "mean_difference": 0.54, "mean_absolute_difference_as_percent_of_the_mean_size": 2.8, "mean_absolute_difference_in_changes_between_members_as_percent_of_their_mean_size": 5.6}, "PBEsol against r²SCAN+rVV10": {"on_each_member's_sign": {"agree": 5, "disagree": 0}, "on_each_pair's_order": {"agree": 9, "disagree": 0, "too_close_to_tell": 1}, "mean_difference": 0.96, "mean_absolute_difference_as_percent_of_the_mean_size": 5.0, "mean_absolute_difference_in_changes_between_members_as_percent_of_their_mean_size": 13.0}, "LDA against r²SCAN+rVV10": {"on_each_member's_sign": {"agree": 5, "disagree": 0}, "on_each_pair's_order": {"agree": 9, "disagree": 0, "too_close_to_tell": 1}, "mean_difference": -0.24, "mean_absolute_difference_as_percent_of_the_mean_size": 1.3, "mean_absolute_difference_in_changes_between_members_as_percent_of_their_mean_size": 20.4}, "HSE06 against r²SCAN+rVV10": {"on_each_member's_sign": {"agree": 5, "disagree": 0}, "on_each_pair's_order": {"agree": 9, "disagree": 0, "too_close_to_tell": 1}, "mean_difference": -0.04, "mean_absolute_difference_as_percent_of_the_mean_size": 0.4, "mean_absolute_difference_in_changes_between_members_as_percent_of_their_mean_size": 9.3}}}]}